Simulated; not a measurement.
{"formula": "La2Cu4AsP3", "space_group": "P-4m2", "property": "optical response and colour of a metal", "method": {"name": "r²SCAN", "program": "dft", "known_error": "In our tests on 21 metals, its reflectance near 633 nm missed the measured one by 4 percentage points in the median, but by 19 to 28 in copper, TiN and AuAl₂, and in an earlier test by 38 in VN."}, "notes": ["The spectrum is that of independent particles, without local fields or spin–orbit coupling. The free electrons' damping isn't calculated, but taken as 0.1 eV. The transitions between bands are smeared by 0.1 eV, and their lifetimes, which would smooth peaks and dips, are left out.", "A reflectance is a flat surface's at normal incidence, and the colour is that of its mirror reflection in daylight. They and ε are means over polarisations. The film is free-standing and has that mean ε, and the sunlight is AM1.5G. The sphere is far smaller than the wavelength, and a value for a range is a mean over photon energy.", "r²SCAN puts the filled d bands of Cu too high, so any transitions from them begin too low, in a true metal by some tenths of an eV. r²SCAN misplaces the f levels of La, so the transitions from or to them are unreliable.", "The lowest plasmon is taken as the first energy at which ε₁ rises through zero with an ε₂ under 2, or under 5 if that zero is sharp. The strongest peak of energy loss can lie far higher. Over 8 eV ε₁ often grazes zero, so the plasmon can be many eV wide, and another zero could have counted. Its energy hasn't been tested against measurement."], "values": {"unscreened_plasma_energy_of_free_electrons_eV": 4.36, "least_unscreened_plasma_energy_over_polarisations_eV": 1.12, "polarisation_of_plasmon_and_onset": "across c", "lowest_plasmon_eV": 15.55, "interband_onset_eV": null, "reflectance_percent": {"450 nm": 52, "550 nm": 48, "633 nm": 47, "650 nm": 46}, "permittivity_at_633_nm": {"ε1": 11, "ε2": 18}, "interband_ε2": {"0.5 eV": 15, "0.75 eV": 11, "1 eV": 12, "1.25 eV": 13, "1.5 eV": 11, "2 eV": 19, "3 eV": 15, "5 eV": 8.3}, "colour_CIELAB": {"L*": 75, "a*": 0, "b*": -3, "C*": 3}, "sunlight_absorbed_by_an_opaque_piece_percent": 48, "daylight_through_a_10_nm_film_percent": 23, "width_of_hyperbolic_range_eV": 0.59, "absorption_of_a_small_sphere_in_water_um2_per_um3": {"400 to 700 nm": 12, "700 to 1350 nm": 6.8}, "mean_interband_ε2_from_800_to_2500_nm": 12}, "structure": {"cell": {"a": 4.276, "c": 9.389}, "sites": [["La", "2g", 0, 0.5, 0.2494], ["Cu", "1a", 0, 0, 0], ["Cu", "1b", 0.5, 0.5, 0], ["Cu", "2g", 0, 0.5, 0.6236], ["As", "1c", 0.5, 0.5, 0.5], ["P", "1d", 0, 0, 0.5], ["P", "2g", 0, 0.5, 0.8698]], "relaxed_in": "r²SCAN", "starting_structure": "a calculated one from the Alexandria database"}, "ground_state": {"method": "r²SCAN", "program": "dft", "energy_above_hull_meV_per_atom": 47, "magnetic_order": "none"}, "notes_on_the_results": {"notes": ["The free electrons' plasma energy is 4.36 eV (5.3 across c and 1.1 along c). The plasmon is given for light polarised across c, where the crystal conducts best. That polarisation's ε₁ first rises through zero at 1.47 eV, but with an ε₂ of 12 that is too damped to count as a plasmon. The lowest zero that is sharp, or has little loss, is the plasmon at 15.55 eV.", "Up to 8 eV, the mean ε₂ of the transitions between bands has local peaks of 20 at 2.5 eV and 8.8 at 6.2 eV. For light polarised across c, the ε₂ of the transitions between bands is already over 1 at 0.3 eV, the lowest energy that is looked at, so no onset is given. A clear window, in which it stays under 1 just above the plasmon, is looked for only where the plasmon lies under 5 eV.", "At 633 nm, depending on the polarisation, it reflects 45% across c and 51% along c, a contrast of 6 points.", "Between 0.5 and 5 eV, a small sphere of it in water absorbs with its most prominent peak at 1.45 eV, where its cross-section for each volume is 9.1 μm² per μm³ and ε is −0.47 + 12i for the polarisation that absorbs most. By 5 eV that cross-section has risen further, to 56. The sphere's plasmon needs ε₁ near −3.5 and a small ε₂.", "From 0.37 eV to 0.96 eV the crystal is hyperbolic: ε₁ is negative for one polarisation and positive for another, and in both larger in size than ε₂. The loss matters least at 0.56 eV, where ε is −86 + 30i across c and 20 + 6.6i along c. Its lower end is set by the positive ε₁, and just beyond it ε is 9.8 + 11i along c. Its upper end is set by the negative ε₁, and just beyond it ε is −14 + 15i across c."]}, "run_times": {"this_property": ["r²SCAN single point with independent-particle optics (10 atoms, 384 k-points, 192-point k-mesh for the optics, 141 bands, k·p interpolation between the k-points): 1.7 min on 4 vCPUs (AMD EPYC)."]}}